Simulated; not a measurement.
{"formula": "Ta2Mn3Co", "space_group": "R-3m", "property": "magnetic ordering temperature, exchange couplings and magnons", "method": {"name": "r²SCAN linear response, with a classical Monte Carlo", "program": "The DFT code and UppASD 6.0.2"}, "notes": ["The spins are turned slightly, with all the electrons free to relax, and the energy is mapped on E = −Σ J e·e over pairs of unit vectors, so a positive J favours parallel spins.", "The model leaves out anisotropy, which can hold a collinear order against a small gain.", "The Curie–Weiss temperature is much rougher than an ordering temperature, and can have the wrong sign where couplings compete.", "A coupling's neighbours are the number of such pairs that an atom of its first site has, on average.", "The values leave out spin–orbit coupling.", "The remaining notes are on the crystal's structure and ground state.", "r²SCAN puts the magnetic metals Cr, Fe and Co too low in energy beside many of their compounds, so one that has been made can seem unstable, most of all where that element is among its competing phases.", "r²SCAN can give a metal moments that are too large, or that the real one lacks, and can choose the wrong order."], "caution": "Some of these results are doubtful; see the notes after them.", "values": {"curie_temperature_K": null, "mean_field_temperature_K": null, "curie_weiss_temperature_K": 563, "model_keeps_the_order": false, "magnon_bandwidth_meV": null, "mean_spins_with_what_they_induce_μB": {"Mn": 1.99, "Co": 1.52}, "chief_couplings": [{"pair": "Mn–Co", "distance_Å": 2.41, "neighbours": 2, "J_meV": 50.3}, {"pair": "Mn–Co", "distance_Å": 4.25, "neighbours": 4, "J_meV": -2.1}, {"pair": "Mn–Mn", "distance_Å": 2.47, "neighbours": 4, "J_meV": -16.9}, {"pair": "Mn–Mn", "distance_Å": 4.14, "neighbours": 4, "J_meV": 13.5}, {"pair": "Mn–Mn", "distance_Å": 4.82, "neighbours": 4, "J_meV": -16.0}, {"pair": "Mn–Mn", "distance_Å": 4.82, "neighbours": 2, "J_meV": 10.6}, {"pair": "Mn–Mn", "distance_Å": 4.95, "neighbours": 4, "J_meV": 26.0}, {"pair": "Mn–Mn", "distance_Å": 4.95, "neighbours": 2, "J_meV": -19.6}, {"pair": "Mn–Mn", "distance_Å": 7.42, "neighbours": 4, "J_meV": -6.2}]}, "structure": {"cell": {"a": 4.947, "c": 11.661}, "sites": [["Ta", "6c", 0, 0, 0.374], ["Mn", "9d", 0.5, 0, 0.5], ["Co", "3a", 0, 0, 0]], "relaxed_in": "r²SCAN", "starting_structure": "a calculated one from the Alexandria database"}, "ground_state": {"method": "r²SCAN", "program": "dft", "energy_above_hull_meV_per_atom": 64, "magnetic_order": "ferromagnetic"}, "notes_on_the_results": {"notes": ["In this calculation it is a metal. The moment on Ta (0.61 μB) counts as induced, and not as a spin. Induced moments are by Hirshfeld's partitioning.", "All of one atom's couplings add up to: Mn +121, Co +290 meV. The model fades them out between 12 and 24 Å, and each sum is of the faded ones, though the chief couplings are given whole.", "Cooled in UppASD, the model ends in a spiral or canted state, 30 meV per spin below this order. That gain is 26.9% of the cooled state's energy. In that state the Mn–Co pairs at 2.41 Å that are parallel in this order have a mean cosine of +0.37, and the Mn–Mn pairs at 4.82 Å that are parallel in this order have a mean cosine of −0.73.", "In a classical Monte Carlo (UppASD) the cooled state orders at 728 K, against 962 K in mean field. Since that state isn't the collinear order that was calculated, neither of its temperatures is given as a value. Couplings from small turns may not hold so far from the calculated order, so they suggest only that turning some spins would lower it.", "The response is on a k-mesh of 1,000 points, with a smearing of 0.1 eV.", "A metal's distant couplings converge slowly. In our test on 142 metals of up to 16 atoms, by the force theorem, a k-mesh 1.5 times as fine, with the couplings faded out by 36 Å, changed the mean-field temperature by a median 1%. It changed those stiffnesses and magnon speeds that we would give as values by a median 3%, and one in ten by over 14%, and it reversed the order's stability against small turns in 9 of the metals."]}, "run_times": {"this_property": ["r²SCAN single point (6 atoms, 6×6×6 k-mesh, spin-polarised, light settings): 8 s on 4 vCPUs (AMD EPYC).", "r²SCAN single point with exchange couplings (6 atoms, 10×10×10 k-mesh, spin-polarised): 34 min on 4 vCPUs (Intel Xeon).", "UppASD, classical Heisenberg Monte Carlo temperature scan with the model's ground state (4 spins and 5,582 couplings per cell, supercells of some thousands of spins): 17 min on 4 vCPUs (AMD EPYC).", "Together these used 3.4 vCPU-hours."]}}